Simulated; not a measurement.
{"formula": "NaSmSe2", "space_group": "R-3m", "property": "electric field gradients and quadrupole couplings", "method": {"name": "r²SCAN+rVV10", "program": "our DFT code", "known_error": "In our tests on 74 crystals, 83 quadrupole couplings of various elements lay typically 10% from the measured ones, and within 25% four times in five, though small ones can be far off."}, "notes": ["The gradients are for atoms at rest. Vzz is the tensor's principal value of largest size. A coupling is the size of eQVzz/h, for the isotope's tabulated quadrupole moment Q (Stone, IAEA, INDC(NDS)-0833, 2021).", "Any hyperfine field from the 4f moments of Sm is left out.", "The remaining notes are on the crystal's structure and ground state.", "Sm is calculated as trivalent, with its 4f electrons held in the core, so their moment and levels are left out. Its PAW file is pslibrary's, regenerated with an added f projector that was set by agreement with VASP.", "Sm's empty 4f level may really lie below the conduction band, and narrow the gap.", "The gap in r²SCAN+rVV10 is usually too narrow, unless a real 4f level lies inside it."], "structure": {"cell": {"a": 4.191, "c": 20.617}, "sites": [["Na", "3a", 0, 0, 0], ["Sm", "3b", 0, 0, 0.5], ["Se", "6c", 0, 0, 0.2458]], "relaxed_in": "r²SCAN+rVV10", "starting_structure": "a calculated one from the Materials Project"}, "values": {"sites": {"Na": {"Vzz_1e21_V_per_m2": -0.04, "asymmetry": 0.0, "Vzz_axis": "along c", "isotope": "23Na", "quadrupole_coupling_size_MHz": 0.1, "highest_NQR_line_MHz": 0.05}, "Sm": {"Vzz_1e21_V_per_m2": null}, "Se": {"Vzz_1e21_V_per_m2": -0.04, "asymmetry": 0.0}}}, "ground_state": {"method": "r²SCAN+rVV10", "program": "our DFT code", "energy_above_hull_meV_per_atom": 0, "magnetic_order_without_4f_moments": "none"}, "notes_on_the_results": {"notes": ["In 10²¹ V/m², Vzz comes out as +1.59 (asymmetry 0.00) at Sm. That isn't given as a value, since the 4f electrons are frozen as a round shell, which leaves out their own gradient.", "The remaining notes are on the crystal's structure and ground state.", "An estimate puts this formula's other structure higher. It rests on a stored DFT result in VASP's r²SCAN+rVV10, shifted by a fit to the scale of our DFT code's r²SCAN+rVV10. Only the shift depends on a structure that a learned potential relaxed."]}, "run_times": {"this_property": ["Our DFT code, r²SCAN+rVV10 single point with electric field gradients (4 atoms, 392 k-points): 8 s on 4 vCPUs (AMD EPYC)."]}}